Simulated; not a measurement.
{"material": "amorphous B₀.₉Ti₀.₁O₁.₅₅ on GaAs", "family": "amorphous insulators on silicon, germanium and other cubic channels", "design": {"channel": "GaAs", "host": "B", "guest": "Ti", "share": 0.1, "nitrogen": 0}, "what": "one cell of amorphous B₀.₉Ti₀.₁O₁.₅₅", "formula": "Ti5B46O79", "method": "Quenched from the melt with the learned potential PET-MAD, which also gave the vibrations, and relaxed with its cell in r²SCAN (our DFT code). The gap with vibrations is from one snapshot, so its difference from the gap at rest is noisy. A gap is at Γ. It passes over one filled level for every 20 anions, and up to as many empty ones that are spread over fewer than ten atoms. The optical permittivity is from r²SCAN in VASP.", "check_against_measurements": {"summary": "This method failed its check, against internal photoemission from one group on 12 channels and photoemission from seven groups on silicon. Between channels, a change in the insulator's conduction edge over the channel's valence edge was 0.68 eV off (root mean square), where 0.5 was allowed and predicting no change gives 0.70. A change of insulator was 0.69 eV off for electrons, against 0.64, and 0.87 for holes, against 0.92. Without silica, both were about twice as far off as predicting no change. Against internal photoemission, the conduction edges of insulators other than silica lay 0.5 eV too low on silicon, on average, and 0.5 eV too high on germanium. Barriers for holes were 0.7 eV too high on average, and Al₂O₃'s and HfO₂'s on silicon 0.9 to 2.3 eV too high. Nine of the alloy channels weren't compared, SiGe among them. The channel's gap, which the barrier for electrons subtracts, is unchecked, as are the density, the permittivity and the bonds.", "properties": {}}, "caveats": ["By our own rule, a cell is partly crystallised if its cations' strongest Bragg peak is over half a perfect crystal's. Glassy ones have 0.15 to 0.4 of it, and some lie between.", "The hybrid's gaps of these glasses can miss those of real films by about 2 eV either way. Silica's is 9.9 eV against a measured 8.9 (Afanas'ev and Stesmans, 2000)."], "quench_ps": 13.8, "partly_crystallised": false, "density_g_cm3": 1.825, "optical_permittivity_zz": 2.229, "gap_ev": {"r2scan": 4.498, "hse06": 5.886, "dielectric_dependent_pbe0": 8.854, "dielectric_dependent_pbe0_with_vibrations": 8.349}, "cations": {"B": {"anions_around": 3.0, "median_bond_angstrom": 1.367}, "Ti": {"anions_around": 4.6, "median_bond_angstrom": 1.818}}, "largest_force_left_ev_angstrom": 0.052, "structure_from_learned_potential": {"lattice_angstrom": [[12.198, 0.0, 0.0], [0.0, 12.198, 0.0], [0.0, 0.0, 12.198]], "sites_fractional": [["B", 0.0968, 0.4602, 0.0717], ["Ti", 0.5133, 0.0024, 0.97], ["B", 0.3931, 0.4441, 0.2512], ["O", 0.3327, 0.3509, 0.2669], ["O", 0.2645, 0.2835, 0.6724], ["B", 0.5905, 0.8952, 0.5898], ["B", 0.8687, 0.9566, 0.5236], ["O", 0.9101, 0.3181, 0.4813], ["B", 0.2041, 0.7697, 0.3426], ["O", 0.2113, 0.1527, 0.1938], ["O", 0.0195, 0.5516, 0.5426], ["B", 0.4229, 0.0326, 0.3808], ["O", 0.6357, 0.153, 0.3003], ["O", 0.4082, 0.4847, 0.1473], ["B", 0.5813, 0.3921, 0.7526], ["O", 0.9081, 0.5885, 0.9303], ["B", 0.645, 0.7741, 0.4281], ["O", 0.5818, 0.5018, 0.7425], ["O", 0.6187, 0.0022, 0.6097], ["O", 0.0964, 0.3546, 0.286], ["O", 0.8399, 0.4281, 0.0205], ["O", 0.6085, 0.8971, 0.9204], ["Ti", 0.401, 0.2644, 0.8905], ["B", 0.328, 0.7143, 0.8363], ["B", 0.0145, 0.7865, 0.3071], ["O", 0.1934, 0.9968, 0.8541], ["O", 0.8685, 0.8853, 0.6098], ["B", 0.5515, 0.1952, 0.3609], ["O", 0.3898, 0.9237, 0.9614], ["Ti", 0.2087, 0.2995, 0.2052], ["O", 0.725, 0.3547, 0.4411], ["O", 0.8757, 0.6717, 0.4908], ["B", 0.616, 0.3785, 0.4372], ["O", 0.7689, 0.9245, 0.0285], ["O", 0.0335, 0.5245, 0.354], ["O", 0.5616, 0.8446, 0.2091], ["B", 0.4639, 0.7687, 0.6934], ["O", 0.1713, 0.3754, 0.0816], ["O", 0.2249, 0.1173, 0.0082], ["O", 0.281, 0.8312, 0.3943], ["O", 0.8318, 0.4899, 0.5302], ["O", 0.4371, 0.5001, 0.3356], ["B", 0.0662, 0.7437, 0.7859], ["B", 0.7044, 0.0651, 0.5772], ["O", 0.4991, 0.8612, 0.6427], ["O", 0.6869, 0.1622, 0.7981], ["B", 0.387, 0.4433, 0.0461], ["B", 0.8224, 0.3881, 0.4857], ["B", 0.3428, 0.8307, 0.0034], ["O", 0.0368, 0.9483, 0.6738], ["B", 0.5672, 0.6112, 0.749], ["B", 0.6871, 0.6604, 0.9119], ["B", 0.3299, 0.7507, 0.1975], ["O", 0.5306, 0.0131, 0.1176], ["O", 0.6535, 0.8322, 0.5226], ["O", 0.8705, 0.2197, 0.3167], ["O", 0.3977, 0.3335, 0.0223], ["O", 0.7409, 0.303, 0.1306], ["O", 0.9889, 0.1439, 0.4487], ["O", 0.7287, 0.7486, 0.9662], ["B", 0.2922, 0.9048, 0.4799], ["O", 0.9497, 0.9532, 0.444], ["O", 0.379, 0.4885, 0.5239], ["B", 0.0673, 0.963, 0.2167], ["B", 0.7556, 0.0328, 0.0486], ["O", 0.2198, 0.0923, 0.6657], ["O", 0.2316, 0.7224, 0.2444], ["O", 0.7195, 0.5568, 0.9418], ["B", 0.2245, 0.0884, 0.9002], ["B", 0.9597, 0.8673, 0.6737], ["O", 0.4695, 0.1386, 0.9151], ["B", 0.2475, 0.1812, 0.7177], ["B", 0.8243, 0.5243, 0.9655], ["O", 0.4665, 0.1342, 0.3977], ["O", 0.0726, 0.6542, 0.8542], ["O", 0.7057, 0.1733, 0.607], ["O", 0.3112, 0.6067, 0.804], ["O", 0.4233, 0.7106, 0.2429], ["B", 0.9095, 0.5703, 0.5214], ["O", 0.6909, 0.0966, 0.9771], ["B", 0.9231, 0.2275, 0.4161], ["O", 0.2922, 0.4108, 0.8186], ["B", 0.513, 0.9458, 0.205], ["B", 0.5117, 0.7679, 0.2776], ["O", 0.3823, 0.7843, 0.7675], ["B", 0.7082, 0.1832, 0.9055], ["Ti", 0.7596, 0.1906, 0.2266], ["O", 0.0975, 0.7592, 0.3782], ["O", 0.0831, 0.5054, 0.9713], ["B", 0.2618, 0.3889, 0.7098], ["O", 0.2659, 0.1798, 0.8349], ["O", 0.3607, 0.5181, 0.967], ["B", 0.0847, 0.5334, 0.4544], ["B", 0.268, 0.4949, 0.5391], ["O", 0.444, 0.9723, 0.2894], ["B", 0.1842, 0.0857, 0.1081], ["O", 0.2445, 0.8891, 0.5773], ["B", 0.7003, 0.8568, 0.9689], ["O", 0.2299, 0.4693, 0.6414], ["O", 0.7867, 0.0312, 0.5093], ["O", 0.1194, 0.9964, 0.1221], ["O", 0.6605, 0.3329, 0.6998], ["B", 0.4572, 0.4857, 0.4443], ["O", 0.1596, 0.7989, 0.7664], ["O", 0.5656, 0.4704, 0.4764], ["B", 0.0589, 0.4592, 0.2675], ["O", 0.7357, 0.7418, 0.3734], ["O", 0.803, 0.0786, 0.1377], ["O", 0.3086, 0.7439, 0.9425], ["O", 0.9126, 0.7437, 0.3123], ["O", 0.7469, 0.2836, 0.9351], ["B", 0.9956, 0.044, 0.3962], ["O", 0.3326, 0.8255, 0.1145], ["O", 0.1973, 0.5257, 0.4582], ["O", 0.5451, 0.7517, 0.3825], ["B", 0.7739, 0.3383, 0.0306], ["O", 0.0354, 0.8575, 0.2221], ["O", 0.0505, 0.0378, 0.2994], ["B", 0.0195, 0.5837, 0.9203], ["O", 0.5079, 0.6665, 0.6722], ["Ti", 0.181, 0.9408, 0.7052], ["O", 0.0447, 0.5002, 0.1634], ["O", 0.5474, 0.3033, 0.3898], ["B", 0.8426, 0.7182, 0.3948], ["O", 0.5013, 0.3378, 0.8101], ["O", 0.6115, 0.6746, 0.831], ["B", 0.6827, 0.2233, 0.7037], ["B", 0.318, 0.5142, 0.864], ["O", 0.3569, 0.9957, 0.4623], ["O", 0.9678, 0.7744, 0.7368]]}, "structure_after_r2scan": {"lattice_angstrom": [[12.579, -0.093, 0.104], [-0.093, 12.193, 0.053], [0.104, 0.053, 11.867]], "sites_fractional": [["B", 0.0982, 0.4534, 0.063], ["Ti", 0.5188, 0.9915, 0.9698], ["B", 0.4049, 0.4499, 0.245], ["O", 0.3329, 0.3679, 0.2695], ["O", 0.2654, 0.274, 0.6575], ["B", 0.6021, 0.8754, 0.5814], ["B", 0.8766, 0.961, 0.5218], ["O", 0.9034, 0.3377, 0.4848], ["B", 0.1737, 0.7984, 0.3171], ["O", 0.2257, 0.1621, 0.1896], ["O", 0.0253, 0.5468, 0.545], ["B", 0.4177, 0.0425, 0.3943], ["O", 0.6289, 0.169, 0.3193], ["O", 0.4199, 0.4868, 0.1362], ["B", 0.584, 0.3826, 0.7545], ["O", 0.9126, 0.5815, 0.9278], ["B", 0.6508, 0.7377, 0.431], ["O", 0.5988, 0.4917, 0.7615], ["O", 0.6289, 0.9811, 0.6104], ["O", 0.1021, 0.3582, 0.2865], ["O", 0.8402, 0.4201, 0.0178], ["O", 0.6178, 0.8937, 0.9191], ["Ti", 0.4056, 0.2516, 0.8913], ["B", 0.3235, 0.7042, 0.8264], ["B", 0.9841, 0.8212, 0.298], ["O", 0.2041, 0.9858, 0.8522], ["O", 0.876, 0.8825, 0.6044], ["B", 0.5534, 0.1984, 0.3972], ["O", 0.3998, 0.9099, 0.9524], ["Ti", 0.2159, 0.3082, 0.2068], ["O", 0.7218, 0.3715, 0.4587], ["O", 0.908, 0.6784, 0.4809], ["B", 0.6149, 0.388, 0.4629], ["O", 0.7646, 0.9263, 0.0403], ["O", 0.0389, 0.5288, 0.3497], ["O", 0.5413, 0.8592, 0.2664], ["B", 0.4683, 0.7493, 0.6891], ["O", 0.1776, 0.3776, 0.0778], ["O", 0.2489, 0.1111, 0.0028], ["O", 0.2326, 0.8816, 0.3628], ["O", 0.8346, 0.5082, 0.5389], ["O", 0.4635, 0.4975, 0.3255], ["B", 0.0671, 0.7304, 0.7731], ["B", 0.7067, 0.0521, 0.5748], ["O", 0.5109, 0.8352, 0.6295], ["O", 0.6811, 0.1539, 0.798], ["B", 0.394, 0.4398, 0.0364], ["B", 0.8187, 0.4064, 0.4949], ["B", 0.3544, 0.8161, 0.9973], ["O", 0.0324, 0.946, 0.686], ["B", 0.5776, 0.6002, 0.762], ["B", 0.697, 0.6602, 0.9193], ["B", 0.3269, 0.7575, 0.2091], ["O", 0.5334, 0.9909, 0.1195], ["O", 0.6644, 0.821, 0.5065], ["O", 0.8612, 0.2348, 0.3211], ["O", 0.3954, 0.328, 0.0219], ["O", 0.7296, 0.3039, 0.1318], ["O", 0.981, 0.1663, 0.454], ["O", 0.7372, 0.7507, 0.971], ["B", 0.2661, 0.9185, 0.4659], ["O", 0.9613, 0.9733, 0.447], ["O", 0.3788, 0.5101, 0.5087], ["B", 0.0558, 0.9951, 0.2122], ["B", 0.7474, 0.0338, 0.0608], ["O", 0.2142, 0.0849, 0.6549], ["O", 0.22, 0.742, 0.2306], ["O", 0.7286, 0.5581, 0.953], ["B", 0.2416, 0.0771, 0.8933], ["B", 0.9623, 0.8611, 0.6705], ["O", 0.477, 0.1317, 0.9211], ["B", 0.2527, 0.1715, 0.7045], ["B", 0.829, 0.5202, 0.9678], ["O", 0.4775, 0.1263, 0.4367], ["O", 0.0718, 0.6354, 0.8352], ["O", 0.6979, 0.161, 0.601], ["O", 0.2997, 0.5978, 0.7946], ["O", 0.396, 0.7301, 0.2921], ["B", 0.9214, 0.5762, 0.524], ["O", 0.6869, 0.0944, 0.9839], ["B", 0.9151, 0.2467, 0.42], ["O", 0.2958, 0.4, 0.8076], ["B", 0.4992, 0.9535, 0.2231], ["B", 0.496, 0.767, 0.3153], ["O", 0.38, 0.7708, 0.7522], ["B", 0.7032, 0.1786, 0.9069], ["Ti", 0.749, 0.1994, 0.2384], ["O", 0.0703, 0.7759, 0.3475], ["O", 0.0783, 0.4875, 0.9569], ["B", 0.2659, 0.3786, 0.6968], ["O", 0.2844, 0.165, 0.8211], ["O", 0.3706, 0.5107, 0.9512], ["B", 0.0892, 0.5367, 0.452], ["B", 0.2713, 0.5026, 0.5269], ["O", 0.4286, 0.0135, 0.2831], ["B", 0.1969, 0.0942, 0.1046], ["O", 0.2231, 0.8821, 0.5637], ["B", 0.7052, 0.8573, 0.9734], ["O", 0.2358, 0.4594, 0.6271], ["O", 0.7917, 0.0271, 0.507], ["O", 0.1191, 0.0162, 0.1183], ["O", 0.6553, 0.3224, 0.6936], ["B", 0.4656, 0.4979, 0.4407], ["O", 0.1573, 0.7904, 0.761], ["O", 0.5651, 0.4835, 0.4876], ["B", 0.0626, 0.4605, 0.2638], ["O", 0.7374, 0.6849, 0.3926], ["O", 0.7873, 0.0821, 0.1532], ["O", 0.3078, 0.7355, 0.9359], ["O", 0.8817, 0.7867, 0.3193], ["O", 0.7428, 0.2797, 0.9321], ["B", 0.9955, 0.0698, 0.3977], ["O", 0.3647, 0.8022, 0.1112], ["O", 0.1986, 0.5377, 0.4509], ["O", 0.5518, 0.71, 0.3926], ["B", 0.7692, 0.3349, 0.0291], ["O", 0.0003, 0.8995, 0.2156], ["O", 0.0479, 0.0717, 0.296], ["B", 0.0188, 0.5687, 0.9079], ["O", 0.5112, 0.6457, 0.6864], ["Ti", 0.1744, 0.9347, 0.7013], ["O", 0.0456, 0.4953, 0.155], ["O", 0.5478, 0.3015, 0.4396], ["B", 0.8424, 0.7161, 0.3997], ["O", 0.4991, 0.3292, 0.8059], ["O", 0.623, 0.6708, 0.8374], ["B", 0.6763, 0.2128, 0.6991], ["B", 0.3191, 0.5044, 0.8515], ["O", 0.3479, 0.9944, 0.4678], ["O", 0.9727, 0.761, 0.7221]]}, "run_times": ["r²SCAN and HSE06 on the channel's crystal in our DFT code (8 atoms): 46 s on 16 vCPUs (Intel Xeon).", "melt, quench and vibrations of the glass with PET-MAD, 6 runs (130 atoms): 2,050 to 2,421 s each on 4 vCPUs (Intel Xeon).", "r²SCAN relaxation of the glass in our DFT code, 6 runs (130 atoms): 234 to 874 s each on 16 vCPUs (AMD EPYC).", "levels of the glass in our DFT code, once with HSE06 and twice with dielectric-dependent PBE0, 6 runs (130 atoms): 256 to 439 s each on 16 vCPUs (AMD EPYC).", "melt and quench of the insulator on the channel with PET-MAD, 10 runs (258 atoms): 998 to 2,113 s each on 16 vCPUs (AMD EPYC, Intel Xeon).", "r²SCAN relaxation of the stack in our DFT code, 10 runs (258 atoms): 257 to 574 s each on 16 vCPUs (AMD EPYC, Intel Xeon)."]}